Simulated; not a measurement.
{"formula": "Hf3Zr2NbN6", "space_group": "C2/m", "property": "optical response and colour of a metal", "method": {"name": "r²SCAN", "program": "dft", "known_error": "In our tests on 21 metals, its reflectance near 633 nm missed the measured one by 4 percentage points in the median, but by 19 to 28 in copper, TiN and AuAl₂, and in an earlier test by 38 in VN."}, "notes": ["The spectrum is that of independent particles, without local fields or spin–orbit coupling. The free electrons' damping isn't calculated, but taken as 0.1 eV. The transitions between bands are smeared by 0.1 eV, and their lifetimes, which would smooth peaks and dips, are left out.", "A reflectance is a flat surface's at normal incidence, and the colour is that of its mirror reflection in daylight. They and ε are means over polarisations. The film is free-standing and has that mean ε, and the sunlight is AM1.5G. The sphere is far smaller than the wavelength, and a value for a range is a mean over photon energy.", "The lowest plasmon is taken as the first energy at which ε₁ rises through zero with an ε₂ under 2, or under 5 if that zero is sharp. The strongest peak of energy loss can lie far higher."], "values": {"unscreened_plasma_energy_of_free_electrons_eV": 5.84, "least_unscreened_plasma_energy_over_polarisations_eV": 5.07, "polarisation_of_plasmon_and_onset": "in the direction in which the crystal conducts best", "lowest_plasmon_eV": 3.59, "interband_onset_eV": null, "width_of_clear_window_above_plasmon_eV": 0.0, "reflectance_percent": {"450 nm": 73, "550 nm": 82, "633 nm": 85, "650 nm": 85}, "permittivity_at_633_nm": {"ε1": -19, "ε2": 8.0}, "interband_ε2": {"0.5 eV": 57, "0.75 eV": 102, "1 eV": 72, "1.25 eV": 38, "1.5 eV": 19, "2 eV": 7.1, "3 eV": 2.5, "5 eV": 3.3}, "plasmonic_quality_−ε1/ε2_at_633_nm": 2.3, "colour_CIELAB": {"L*": 92, "a*": -1, "b*": 7, "C*": 7}, "sunlight_absorbed_by_an_opaque_piece_percent": 20, "daylight_through_a_10_nm_film_percent": 42, "width_of_hyperbolic_range_eV": 0.0, "absorption_of_a_small_sphere_in_water_um2_per_um3": {"400 to 700 nm": 40, "700 to 1350 nm": 1.7}, "mean_interband_ε2_from_800_to_2500_nm": 63}, "structure": {"cell": {"a": 5.542, "b": 9.587, "c": 5.565, "beta": 109.22}, "sites": [["Hf", "2a", 0, 0, 0], ["Hf", "4g", 0, 0.3361, 0], ["Zr", "4h", 0, 0.1661, 0.5], ["Nb", "2d", 0, 0.5, 0.5], ["N", "4i", 0.2505, 0, 0.7619], ["N", "8j", 0.2441, 0.169, 0.238]], "relaxed_in": "r²SCAN", "starting_structure": "a calculated one from the Alexandria database"}, "ground_state": {"method": "r²SCAN", "program": "dft", "energy_above_hull_meV_per_atom": 60, "magnetic_order": "none"}, "notes_on_the_results": {"notes": ["The free electrons' plasma energy is 5.84 eV (6.4 at 18° from a, 5.9 along b and 5.1 at 38° from c). The plasmon is given for light polarised in the direction in which the crystal conducts best. With the transitions between bands, the lowest plasmon lies at 3.59 eV, where that polarisation's ε₁ rises through zero and ε₂, with the free electrons' part, is 1.6.", "Up to 8 eV, the mean ε₂ of the transitions between bands has a local peak of 114 at 0.7 eV. For light polarised in the direction in which the crystal conducts best, the ε₂ of the transitions between bands is already over 1 at 0.3 eV, the lowest energy that is looked at, so no onset is given. It is over 1 at the plasmon, so no clear window, in which it would stay under 1, opens there.", "At 633 nm, depending on the polarisation, the reflectance runs from 82 to 87%, a contrast of 5 points.", "Between 0.5 and 5 eV, a small sphere of it in water absorbs with its most prominent peak at 3.10 eV, where its cross-section for each volume is 134 μm² per μm³ and ε is −2.9 + 2.1i for the polarisation that absorbs most. The sphere's plasmon needs ε₁ near −3.5 and a small ε₂.", "From 0.53 eV to 1.01 eV, ε₁ is negative for one polarisation and positive for another, and that is the widest of several such stretches. But to count as hyperbolic it has to be larger in size than ε₂ in both, and no such range is 0.05 eV wide. Within that stretch it comes nearest at 0.84 eV, where ε is −91 + 97i along b and 33 + 63i nearly perpendicular to the ab plane."]}, "run_times": {"this_property": ["r²SCAN single point with independent-particle optics (12 atoms, 8×8×8 k-mesh, 151 bands, k·p interpolation between the k-points): 87 s on 16 vCPUs (AMD EPYC)."]}}